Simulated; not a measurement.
{"material": "amorphous P₀.₆Zr₀.₄O₂.₃ on 4H-SiC", "family": "amorphous insulators on GaN and silicon carbide", "design": {"channel": "4H-SiC", "host": "P", "guest": "Zr", "share": 0.4, "nitrogen": 0}, "what": "one periodic stack of amorphous P₀.₆Zr₀.₄O₂.₃ and 4H-SiC(0001), with two interfaces", "formula": "Zr12C120H24O81P18Si120", "method": "Quenched from the melt with the learned potential PET-MAD, and partly relaxed in r²SCAN with the channel's inner planes held. The barriers use this stack's line-up, HSE06 edges for the channel, and dielectric-dependent PBE0 edges for the vibrating glass. The channel is two mirrored halves, whose backs are capped with hydrogen and face each other across a gap.", "check_against_measurements": {"summary": "Barriers for holes were compared with 18 photoemission values from three groups, mostly of simple oxides on GaN. A change of insulator within one group's values was 0.63 eV off, against 1.03 eV for predicting no change, but among the metal oxides alone it was hardly better than predicting no change. Barriers for electrons failed the same check (1.6 eV off, no better than no change), and oxynitrides, the interface's own dipole and the other properties are unchecked.", "properties": {"barrier for holes": {"bar": "missed, with an error in a change of 0.63 eV, where 0.5 was allowed and predicting no change gives 1.03", "least_change_taken_as_resolved": "0.65 eV"}}, "failed": {"barrier for electrons": "an error in a change of 1.63 eV, against a bar of 0.50 and 1.60 for predicting no change"}}, "known_limit": "Against 12 measured cases on GaN and SiC, ten of this method's conduction edges were within about 0.8 eV, as often high as low. MgO's was about 3 eV too low, and that of an oxide of Al and Ti 1.5 eV too high. So a change in the barrier for electrons between insulators was no better than predicting none.", "caveats": ["By our own rule, a cell is partly crystallised if its cations' strongest Bragg peak is over half a perfect crystal's. Glassy ones have 0.15 to 0.4 of it, and some lie between.", "The hybrid's gaps of these glasses can miss those of real films by about 2 eV either way. Silica's is 9.9 eV against a measured 8.9 (Afanas'ev and Stesmans, 2000), and MgO's barriers on GaN are 2.3 eV for holes and 0.1 for electrons, against a measured 1.2 and 2.8 (Supardan and colleagues, 2019)."], "quench_ps": 14.1, "partly_crystallised": false, "strongest_bragg_peak_of_the_cations": 0.283, "barriers_ev": {"electrons": 1.827, "holes": 2.614}, "r2scan_gap_at_one_k_point_ev": 2.514, "largest_force_left_ev_angstrom": 0.054, "structure_from_learned_potential": {"lattice_angstrom": [[9.228, 5.328, 0.0], [-9.228, 5.328, 0.0], [0.0, 0.0, 44.529]], "sites_fractional": [["Si", 0.0066, 0.4984, 0.6126], ["Si", 0.1624, 0.8228, 0.6156], ["Si", 0.0028, 0.0006, 0.6151], ["Si", 0.1654, 0.3343, 0.6131], ["Si", 0.3391, 0.6714, 0.6161], ["Si", 0.3276, 0.16, 0.616], ["Si", 0.4977, 0.5012, 0.6159], ["Si", 0.6645, 0.836, 0.6166], ["Si", 0.4995, 0.9965, 0.6171], ["Si", 0.6723, 0.3392, 0.6161], ["Si", 0.8317, 0.6666, 0.6135], ["Si", 0.8384, 0.1703, 0.6147], ["C", 0.1699, 0.6645, 0.6001], ["C", 0.3309, 0.9961, 0.6026], ["C", 0.1674, 0.167, 0.601], ["C", 0.3338, 0.5003, 0.6014], ["C", 0.5021, 0.836, 0.6003], ["C", 0.4992, 0.3314, 0.6037], ["C", 0.6645, 0.6667, 0.6016], ["C", 0.8358, 0.0011, 0.6023], ["C", 0.6679, 0.169, 0.6033], ["C", 0.8372, 0.5015, 0.601], ["C", 0.9993, 0.8329, 0.6013], ["C", 0.0004, 0.3316, 0.5984], ["Si", 0.1679, 0.6667, 0.5584], ["Si", 0.3329, 0.9989, 0.5596], ["Si", 0.1667, 0.1665, 0.5586], ["Si", 0.3338, 0.5007, 0.5589], ["Si", 0.5002, 0.8339, 0.559], ["Si", 0.4996, 0.3326, 0.5596], ["Si", 0.6655, 0.6668, 0.559], ["Si", 0.8335, 0.0001, 0.5593], ["Si", 0.6667, 0.1669, 0.5596], ["Si", 0.8339, 0.5, 0.5585], ["Si", 0.9998, 0.8334, 0.5588], ["Si", 1.0, 0.3329, 0.5574], ["C", 0.1667, 0.5, 0.5449], ["C", 0.3333, 0.8333, 0.5449], ["C", 0.1667, 1.0, 0.5449], ["C", 0.3333, 0.3333, 0.5449], ["C", 0.5, 0.6667, 0.5449], ["C", 0.5, 0.1667, 0.5449], ["C", 0.6667, 0.5, 0.5449], ["C", 0.8333, 0.8333, 0.5449], ["C", 0.6667, 1.0, 0.5449], ["C", 0.8333, 0.3333, 0.5449], ["C", 0.0, 0.6667, 0.5449], ["C", 0.0, 0.1667, 0.5449], ["Si", 0.1667, 0.5, 0.5023], ["Si", 0.3333, 0.8333, 0.5023], ["Si", 0.1667, 1.0, 0.5023], ["Si", 0.3333, 0.3333, 0.5023], ["Si", 0.5, 0.6667, 0.5023], ["Si", 0.5, 0.1667, 0.5023], ["Si", 0.6667, 0.5, 0.5023], ["Si", 0.8333, 0.8333, 0.5023], ["Si", 0.6667, 1.0, 0.5023], ["Si", 0.8333, 0.3333, 0.5023], ["Si", 0.0, 0.6667, 0.5023], ["Si", 0.0, 0.1667, 0.5023], ["C", 0.1667, 0.6667, 0.4882], ["C", 0.3333, 0.0, 0.4882], ["C", 0.1667, 0.1667, 0.4882], ["C", 0.3333, 0.5, 0.4882], ["C", 0.5, 0.8333, 0.4882], ["C", 0.5, 0.3333, 0.4882], ["C", 0.6667, 0.6667, 0.4882], ["C", 0.8333, 0.0, 0.4882], ["C", 0.6667, 0.1667, 0.4882], ["C", 0.8333, 0.5, 0.4882], ["C", 0.0, 0.8333, 0.4882], ["C", 0.0, 0.3333, 0.4882], ["Si", 0.1667, 0.6667, 0.4458], ["Si", 0.3333, 0.0, 0.4458], ["Si", 0.1667, 0.1667, 0.4458], ["Si", 0.3333, 0.5, 0.4458], ["Si", 0.5, 0.8333, 0.4458], ["Si", 0.5, 0.3333, 0.4458], ["Si", 0.6667, 0.6667, 0.4458], ["Si", 0.8333, 0.0, 0.4458], ["Si", 0.6667, 0.1667, 0.4458], ["Si", 0.8333, 0.5, 0.4458], ["Si", 0.0, 0.8333, 0.4458], ["Si", 0.0, 0.3333, 0.4458], ["C", 1.0, 0.5, 0.4318], ["C", 0.1667, 0.8333, 0.4318], ["C", 0.0, 0.0, 0.4318], ["C", 0.1667, 0.3333, 0.4318], ["C", 0.3333, 0.6667, 0.4318], ["C", 0.3333, 0.1667, 0.4318], ["C", 0.5, 0.5, 0.4318], ["C", 0.6667, 0.8333, 0.4318], ["C", 0.5, 1.0, 0.4318], ["C", 0.6667, 0.3333, 0.4318], ["C", 0.8333, 0.6667, 0.4318], ["C", 0.8333, 0.1667, 0.4318], ["Si", 1.0, 0.5, 0.3892], ["Si", 0.1667, 0.8333, 0.3892], ["Si", 0.0, 0.0, 0.3892], ["Si", 0.1667, 0.3333, 0.3892], ["Si", 0.3333, 0.6667, 0.3892], ["Si", 0.3333, 0.1667, 0.3892], ["Si", 0.5, 0.5, 0.3892], ["Si", 0.6667, 0.8333, 0.3892], ["Si", 0.5, 1.0, 0.3892], ["Si", 0.6667, 0.3333, 0.3892], ["Si", 0.8333, 0.6667, 0.3892], ["Si", 0.8333, 0.1667, 0.3892], ["C", 0.1667, 0.6667, 0.3751], ["C", 0.3333, 0.0, 0.3751], ["C", 0.1667, 0.1667, 0.3751], ["C", 0.3333, 0.5, 0.3751], ["C", 0.5, 0.8333, 0.3751], ["C", 0.5, 0.3333, 0.3751], ["C", 0.6667, 0.6667, 0.3751], ["C", 0.8333, 0.0, 0.3751], ["C", 0.6667, 0.1667, 0.3751], ["C", 0.8333, 0.5, 0.3751], ["C", 0.0, 0.8333, 0.3751], ["C", 0.0, 0.3333, 0.3751], ["H", 0.1667, 0.6667, 0.3511], ["H", 0.3333, 0.0, 0.3511], ["H", 0.1667, 0.1667, 0.3511], ["H", 0.3333, 0.5, 0.3511], ["H", 0.5, 0.8333, 0.3511], ["H", 0.5, 0.3333, 0.3511], ["H", 0.6667, 0.6667, 0.3511], ["H", 0.8333, 0.0, 0.3511], ["H", 0.6667, 0.1667, 0.3511], ["H", 0.8333, 0.5, 0.3511], ["H", 0.0, 0.8333, 0.3511], ["H", 0.0, 0.3333, 0.3511], ["Si", 0.0016, 0.4948, 0.9997], ["Si", 0.1589, 0.8351, 0.9985], ["Si", 0.0042, 0.01, 0.9978], ["Si", 0.1653, 0.3342, 0.0034], ["Si", 0.3326, 0.681, 0.9966], ["Si", 0.3367, 0.1665, 0.9976], ["Si", 0.4913, 0.5003, 0.9993], ["Si", 0.6702, 0.8338, 0.0011], ["Si", 0.507, 0.0081, 0.999], ["Si", 0.6659, 0.3402, 0.0007], ["Si", 0.8359, 0.672, 0.9992], ["Si", 0.83, 0.1668, 0.0037], ["C", 0.164, 0.6683, 0.0123], ["C", 0.3334, 0.9986, 0.0126], ["C", 0.1716, 0.1697, 0.0139], ["C", 0.3299, 0.5093, 0.0133], ["C", 0.5021, 0.837, 0.0127], ["C", 0.498, 0.3363, 0.0136], ["C", 0.6644, 0.6641, 0.0135], ["C", 0.8346, 0.0008, 0.0147], ["C", 0.6658, 0.1737, 0.0154], ["C", 0.8377, 0.5036, 0.0128], ["C", 0.9981, 0.8401, 0.0139], ["C", 0.9987, 0.333, 0.0162], ["Si", 0.1666, 0.6669, 0.0558], ["Si", 0.3331, 0.9998, 0.0555], ["Si", 0.1677, 0.1662, 0.0563], ["Si", 0.3331, 0.5029, 0.0562], ["Si", 0.4996, 0.8333, 0.056], ["Si", 0.4992, 0.3334, 0.0562], ["Si", 0.6663, 0.666, 0.0562], ["Si", 0.834, 0.9995, 0.0568], ["Si", 0.6657, 0.1679, 0.0571], ["Si", 0.8346, 0.5008, 0.0562], ["Si", 0.9998, 0.8352, 0.056], ["Si", 0.9998, 0.3338, 0.0577], ["C", 0.1667, 0.5, 0.0706], ["C", 0.3333, 0.8333, 0.0706], ["C", 0.1667, 1.0, 0.0706], ["C", 0.3333, 0.3333, 0.0706], ["C", 0.5, 0.6667, 0.0706], ["C", 0.5, 0.1667, 0.0706], ["C", 0.6667, 0.5, 0.0706], ["C", 0.8333, 0.8333, 0.0706], ["C", 0.6667, 1.0, 0.0706], ["C", 0.8333, 0.3333, 0.0706], ["C", 0.0, 0.6667, 0.0706], ["C", 0.0, 0.1667, 0.0706], ["Si", 0.1667, 0.5, 0.1131], ["Si", 0.3333, 0.8333, 0.1131], ["Si", 0.1667, 1.0, 0.1131], ["Si", 0.3333, 0.3333, 0.1131], ["Si", 0.5, 0.6667, 0.1131], ["Si", 0.5, 0.1667, 0.1131], ["Si", 0.6667, 0.5, 0.1131], ["Si", 0.8333, 0.8333, 0.1131], ["Si", 0.6667, 1.0, 0.1131], ["Si", 0.8333, 0.3333, 0.1131], ["Si", 0.0, 0.6667, 0.1131], ["Si", 0.0, 0.1667, 0.1131], ["C", 0.1667, 0.6667, 0.1273], ["C", 0.3333, 0.0, 0.1273], ["C", 0.1667, 0.1667, 0.1273], ["C", 0.3333, 0.5, 0.1273], ["C", 0.5, 0.8333, 0.1273], ["C", 0.5, 0.3333, 0.1273], ["C", 0.6667, 0.6667, 0.1273], ["C", 0.8333, 0.0, 0.1273], ["C", 0.6667, 0.1667, 0.1273], ["C", 0.8333, 0.5, 0.1273], ["C", 0.0, 0.8333, 0.1273], ["C", 0.0, 0.3333, 0.1273], ["Si", 0.1667, 0.6667, 0.1696], ["Si", 0.3333, 0.0, 0.1696], ["Si", 0.1667, 0.1667, 0.1696], ["Si", 0.3333, 0.5, 0.1696], ["Si", 0.5, 0.8333, 0.1696], ["Si", 0.5, 0.3333, 0.1696], ["Si", 0.6667, 0.6667, 0.1696], ["Si", 0.8333, 0.0, 0.1696], ["Si", 0.6667, 0.1667, 0.1696], ["Si", 0.8333, 0.5, 0.1696], ["Si", 0.0, 0.8333, 0.1696], ["Si", 0.0, 0.3333, 0.1696], ["C", 1.0, 0.5, 0.1836], ["C", 0.1667, 0.8333, 0.1836], ["C", 0.0, 0.0, 0.1836], ["C", 0.1667, 0.3333, 0.1836], ["C", 0.3333, 0.6667, 0.1836], ["C", 0.3333, 0.1667, 0.1836], ["C", 0.5, 0.5, 0.1836], ["C", 0.6667, 0.8333, 0.1836], ["C", 0.5, 1.0, 0.1836], ["C", 0.6667, 0.3333, 0.1836], ["C", 0.8333, 0.6667, 0.1836], ["C", 0.8333, 0.1667, 0.1836], ["Si", 1.0, 0.5, 0.2262], ["Si", 0.1667, 0.8333, 0.2262], ["Si", 0.0, 0.0, 0.2262], ["Si", 0.1667, 0.3333, 0.2262], ["Si", 0.3333, 0.6667, 0.2262], ["Si", 0.3333, 0.1667, 0.2262], ["Si", 0.5, 0.5, 0.2262], ["Si", 0.6667, 0.8333, 0.2262], ["Si", 0.5, 1.0, 0.2262], ["Si", 0.6667, 0.3333, 0.2262], ["Si", 0.8333, 0.6667, 0.2262], ["Si", 0.8333, 0.1667, 0.2262], ["C", 0.1667, 0.6667, 0.2403], ["C", 0.3333, 0.0, 0.2403], ["C", 0.1667, 0.1667, 0.2403], ["C", 0.3333, 0.5, 0.2403], ["C", 0.5, 0.8333, 0.2403], ["C", 0.5, 0.3333, 0.2403], ["C", 0.6667, 0.6667, 0.2403], ["C", 0.8333, 0.0, 0.2403], ["C", 0.6667, 0.1667, 0.2403], ["C", 0.8333, 0.5, 0.2403], ["C", 0.0, 0.8333, 0.2403], ["C", 0.0, 0.3333, 0.2403], ["H", 0.1667, 0.6667, 0.2644], ["H", 0.3333, 0.0, 0.2644], ["H", 0.1667, 0.1667, 0.2644], ["H", 0.3333, 0.5, 0.2644], ["H", 0.5, 0.8333, 0.2644], ["H", 0.5, 0.3333, 0.2644], ["H", 0.6667, 0.6667, 0.2644], ["H", 0.8333, 0.0, 0.2644], ["H", 0.6667, 0.1667, 0.2644], ["H", 0.8333, 0.5, 0.2644], ["H", 0.0, 0.8333, 0.2644], ["H", 0.0, 0.3333, 0.2644], ["O", 0.0311, 0.0081, 0.8598], ["P", 0.3027, 0.7623, 0.9254], ["O", 0.2015, 0.4776, 0.9242], ["O", 0.9379, 0.2928, 0.7602], ["O", 0.0947, 0.3131, 0.8629], ["Zr", 0.9808, 0.7375, 0.9283], ["O", 0.2634, 0.8381, 0.7782], ["O", 0.9696, 0.2519, 0.9241], ["Zr", 0.3554, 0.1153, 0.9165], ["O", 0.6047, 0.6548, 0.9207], ["O", 0.418, 0.3727, 0.8287], ["O", 0.016, 0.4739, 0.6491], ["Zr", 0.1231, 0.7423, 0.6949], ["O", 0.3541, 0.6822, 0.6515], ["P", 0.489, 0.5193, 0.8434], ["O", 0.023, 0.4742, 0.8323], ["O", 0.7811, 0.1389, 0.8863], ["P", 0.7282, 0.1385, 0.8552], ["P", 0.6954, 0.8085, 0.9302], ["O", 0.3113, 0.7816, 0.7039], ["O", 0.1152, 0.8506, 0.831], ["O", 0.3938, 0.3856, 0.7032], ["O", 0.4229, 0.5269, 0.8734], ["P", 0.1576, 0.0666, 0.6745], ["O", 0.1997, 0.35, 0.7559], ["O", 0.9513, 0.643, 0.7899], ["Zr", 0.4809, 0.773, 0.861], ["O", 0.8537, 0.8673, 0.9211], ["O", 0.5229, 0.6588, 0.6984], ["O", 0.6931, 0.7897, 0.8681], ["O", 0.0118, 0.4635, 0.9616], ["Zr", 0.5072, 0.8438, 0.6824], ["O", 0.3286, 0.068, 0.7492], ["P", 0.6662, 0.3795, 0.929], ["O", 0.3496, 0.1597, 0.9616], ["O", 0.6749, 0.2459, 0.8509], ["Zr", 0.4903, 0.2265, 0.8344], ["O", 0.4857, 0.3557, 0.7552], ["O", 0.0185, 0.9946, 0.8033], ["O", 0.089, 0.3097, 0.8057], ["Zr", 0.3941, 0.4728, 0.9212], ["O", 0.1337, 0.7829, 0.6505], ["P", 0.7726, 0.5213, 0.6725], ["O", 0.1337, 0.9596, 0.9133], ["Zr", 0.7212, 0.1149, 0.7486], ["O", 0.6081, 0.9861, 0.8458], ["O", 0.5311, 0.3814, 0.9177], ["O", 0.6439, 0.353, 0.7965], ["P", 0.0889, 0.3756, 0.7732], ["O", 0.5439, 0.0264, 0.9637], ["O", 0.7451, 0.543, 0.7538], ["O", 0.2491, 0.2457, 0.9138], ["O", 0.84, 0.6754, 0.9629], ["O", 0.8627, 0.8001, 0.7653], ["O", 0.1422, 0.6886, 0.9168], ["P", 0.8998, 0.673, 0.7611], ["O", 0.1422, 0.3317, 0.6501], ["O", 0.5006, 0.99, 0.6531], ["Zr", 0.0449, 0.0836, 0.9162], ["O", 0.8154, 0.6509, 0.6507], ["O", 0.6195, 0.2245, 0.9166], ["O", 0.6668, 0.3557, 0.9636], ["O", 0.6954, 0.3773, 0.6537], ["O", 0.2959, 0.1418, 0.6533], ["P", 0.3724, 0.9986, 0.7743], ["P", 0.0742, 0.3793, 0.9436], ["O", 0.6567, 0.5205, 0.6939], ["O", 0.0243, 0.007, 0.6525], ["O", 0.148, 0.5371, 0.7775], ["O", 0.3924, 0.1478, 0.872], ["O", 0.3825, 0.7124, 0.9034], ["O", 0.6604, 0.8445, 0.6522], ["O", 0.1449, 0.3244, 0.9668], ["P", 0.9417, 0.9698, 0.7716], ["O", 0.6839, 0.8339, 0.9641], ["P", 0.0171, 0.9137, 0.8341], ["O", 0.8276, 0.1665, 0.9679], ["P", 0.7724, 0.71, 0.8612], ["O", 0.8597, 0.1942, 0.8323], ["O", 0.3128, 0.7412, 0.8388], ["P", 0.6331, 0.3749, 0.7635], ["O", 0.455, 0.4913, 0.9638], ["O", 0.0163, 0.0367, 0.9615], ["O", 0.8709, 0.2022, 0.6514], ["O", 0.8205, 0.0035, 0.771], ["P", 0.0103, 0.3377, 0.6653], ["P", 0.5058, 0.5188, 0.6879], ["O", 0.4903, 0.4972, 0.653], ["O", 0.3324, 0.7183, 0.9585], ["Zr", 0.1473, 0.6805, 0.8108], ["O", 0.1566, 0.1725, 0.6964], ["O", 0.6513, 0.5495, 0.8508], ["O", 0.8122, 0.4953, 0.9191], ["O", 0.6777, 0.2869, 0.7435], ["O", 0.6452, 0.9064, 0.9157], ["O", 0.8548, 0.7781, 0.8307], ["O", 0.4982, 0.6431, 0.8251], ["O", 0.8778, 0.7038, 0.8821], ["O", 0.0629, 0.0536, 0.7501], ["O", 0.6533, 0.003, 0.7131], ["Zr", 0.7038, 0.1045, 0.9326], ["Zr", 0.2761, 0.2307, 0.7372], ["O", 0.3778, 0.0772, 0.804], ["O", 0.1301, 0.8203, 0.9629], ["O", 0.0125, 0.3473, 0.6978], ["O", 0.5249, 0.0188, 0.7694], ["O", 0.373, 0.9257, 0.9198], ["P", 0.0242, 0.3321, 0.8366], ["O", 0.0031, 0.7162, 0.7353], ["O", 0.1564, 0.9481, 0.6933], ["O", 0.9003, 0.5458, 0.6901]]}, "structure_after_r2scan": {"lattice_angstrom": [[9.228, 5.328, 0.0], [-9.228, 5.328, 0.0], [0.0, 0.0, 44.529]], "sites_fractional": [["Si", 0.006, 0.4978, 0.6128], ["Si", 0.162, 0.8223, 0.6157], ["Si", 0.0025, 0.9997, 0.6154], ["Si", 0.1648, 0.3335, 0.6134], ["Si", 0.3382, 0.6704, 0.6163], ["Si", 0.3272, 0.1598, 0.6163], ["Si", 0.4971, 0.5, 0.616], ["Si", 0.6645, 0.8349, 0.6168], ["Si", 0.4992, 0.9963, 0.6174], ["Si", 0.6716, 0.3386, 0.6162], ["Si", 0.8315, 0.6659, 0.6136], ["Si", 0.8373, 0.1693, 0.6149], ["C", 0.1693, 0.664, 0.6002], ["C", 0.3307, 0.9961, 0.6029], ["C", 0.167, 0.1666, 0.6013], ["C", 0.3333, 0.4994, 0.6016], ["C", 0.5019, 0.8354, 0.6005], ["C", 0.4987, 0.3307, 0.6039], ["C", 0.6643, 0.6657, 0.6018], ["C", 0.8355, 0.0004, 0.6026], ["C", 0.6675, 0.1686, 0.6035], ["C", 0.8368, 0.5009, 0.6011], ["C", 0.9989, 0.8324, 0.6015], ["C", 0.9998, 0.331, 0.5987], ["Si", 0.1678, 0.6665, 0.5586], ["Si", 0.3328, 0.9987, 0.5597], ["Si", 0.1666, 0.1665, 0.5588], ["Si", 0.3335, 0.5004, 0.559], ["Si", 0.5001, 0.8337, 0.5591], ["Si", 0.4994, 0.3323, 0.5597], ["Si", 0.6654, 0.6667, 0.5591], ["Si", 0.8336, 0.9999, 0.5594], ["Si", 0.6666, 0.1669, 0.5597], ["Si", 0.834, 0.4999, 0.5586], ["Si", 0.9997, 0.8333, 0.5589], ["Si", 1.0, 0.3328, 0.5576], ["C", 0.1667, 0.5, 0.5449], ["C", 0.3333, 0.8333, 0.5449], ["C", 0.1667, 1.0, 0.5449], ["C", 0.3333, 0.3333, 0.5449], ["C", 0.5, 0.6667, 0.5449], ["C", 0.5, 0.1667, 0.5449], ["C", 0.6667, 0.5, 0.5449], ["C", 0.8333, 0.8333, 0.5449], ["C", 0.6667, 1.0, 0.5449], ["C", 0.8333, 0.3333, 0.5449], ["C", 0.0, 0.6667, 0.5449], ["C", 0.0, 0.1667, 0.5449], ["Si", 0.1667, 0.5, 0.5023], ["Si", 0.3333, 0.8333, 0.5023], ["Si", 0.1667, 1.0, 0.5023], ["Si", 0.3333, 0.3333, 0.5023], ["Si", 0.5, 0.6667, 0.5023], ["Si", 0.5, 0.1667, 0.5023], ["Si", 0.6667, 0.5, 0.5023], ["Si", 0.8333, 0.8333, 0.5023], ["Si", 0.6667, 1.0, 0.5023], ["Si", 0.8333, 0.3333, 0.5023], ["Si", 0.0, 0.6667, 0.5023], ["Si", 0.0, 0.1667, 0.5023], ["C", 0.1667, 0.6667, 0.4882], ["C", 0.3333, 0.0, 0.4882], ["C", 0.1667, 0.1667, 0.4882], ["C", 0.3333, 0.5, 0.4882], ["C", 0.5, 0.8333, 0.4882], ["C", 0.5, 0.3333, 0.4882], ["C", 0.6667, 0.6667, 0.4882], ["C", 0.8333, 0.0, 0.4882], ["C", 0.6667, 0.1667, 0.4882], ["C", 0.8333, 0.5, 0.4882], ["C", 0.0, 0.8333, 0.4882], ["C", 0.0, 0.3333, 0.4882], ["Si", 0.1667, 0.6667, 0.4458], ["Si", 0.3333, 0.0, 0.4458], ["Si", 0.1667, 0.1667, 0.4458], ["Si", 0.3333, 0.5, 0.4458], ["Si", 0.5, 0.8333, 0.4458], ["Si", 0.5, 0.3333, 0.4458], ["Si", 0.6667, 0.6667, 0.4458], ["Si", 0.8333, 0.0, 0.4458], ["Si", 0.6667, 0.1667, 0.4458], ["Si", 0.8333, 0.5, 0.4458], ["Si", 0.0, 0.8333, 0.4458], ["Si", 0.0, 0.3333, 0.4458], ["C", 1.0, 0.5, 0.4318], ["C", 0.1667, 0.8333, 0.4318], ["C", 0.0, 0.0, 0.4318], ["C", 0.1667, 0.3333, 0.4318], ["C", 0.3333, 0.6667, 0.4318], ["C", 0.3333, 0.1667, 0.4318], ["C", 0.5, 0.5, 0.4318], ["C", 0.6667, 0.8333, 0.4318], ["C", 0.5, 1.0, 0.4318], ["C", 0.6667, 0.3333, 0.4318], ["C", 0.8333, 0.6667, 0.4318], ["C", 0.8333, 0.1667, 0.4318], ["Si", 1.0, 0.5, 0.3892], ["Si", 0.1667, 0.8333, 0.3892], ["Si", 0.0, 0.0, 0.3892], ["Si", 0.1667, 0.3333, 0.3892], ["Si", 0.3333, 0.6667, 0.3892], ["Si", 0.3333, 0.1667, 0.3892], ["Si", 0.5, 0.5, 0.3892], ["Si", 0.6667, 0.8333, 0.3892], ["Si", 0.5, 1.0, 0.3892], ["Si", 0.6667, 0.3333, 0.3892], ["Si", 0.8333, 0.6667, 0.3892], ["Si", 0.8333, 0.1667, 0.3892], ["C", 0.1667, 0.6667, 0.3751], ["C", 0.3333, 0.0, 0.3751], ["C", 0.1667, 0.1667, 0.3751], ["C", 0.3333, 0.5, 0.3751], ["C", 0.5, 0.8333, 0.3751], ["C", 0.5, 0.3333, 0.3751], ["C", 0.6667, 0.6667, 0.3751], ["C", 0.8333, 0.0, 0.3751], ["C", 0.6667, 0.1667, 0.3751], ["C", 0.8333, 0.5, 0.3751], ["C", 0.0, 0.8333, 0.3751], ["C", 0.0, 0.3333, 0.3751], ["H", 0.1667, 0.6667, 0.3511], ["H", 0.3333, 0.0, 0.3511], ["H", 0.1667, 0.1667, 0.3511], ["H", 0.3333, 0.5, 0.3511], ["H", 0.5, 0.8333, 0.3511], ["H", 0.5, 0.3333, 0.3511], ["H", 0.6667, 0.6667, 0.3511], ["H", 0.8333, 0.0, 0.3511], ["H", 0.6667, 0.1667, 0.3511], ["H", 0.8333, 0.5, 0.3511], ["H", 0.0, 0.8333, 0.3511], ["H", 0.0, 0.3333, 0.3511], ["Si", 0.002, 0.4921, 0.9998], ["Si", 0.1584, 0.8315, 0.9988], ["Si", 0.0034, 0.0076, 0.9974], ["Si", 0.1654, 0.3315, 0.0037], ["Si", 0.3321, 0.6772, 0.9973], ["Si", 0.3364, 0.1638, 0.998], ["Si", 0.491, 0.4971, 0.9997], ["Si", 0.6698, 0.8322, 0.001], ["Si", 0.506, 0.0044, 0.9996], ["Si", 0.6653, 0.3372, 0.0011], ["Si", 0.8355, 0.6689, 0.9993], ["Si", 0.8297, 0.1659, 0.0038], ["C", 0.164, 0.6657, 0.0126], ["C", 0.3327, 0.9959, 0.0127], ["C", 0.1711, 0.167, 0.0139], ["C", 0.3299, 0.5067, 0.0136], ["C", 0.5017, 0.834, 0.0129], ["C", 0.4978, 0.3339, 0.0139], ["C", 0.6643, 0.6627, 0.0132], ["C", 0.8339, 0.9994, 0.0144], ["C", 0.665, 0.1713, 0.0156], ["C", 0.8375, 0.5009, 0.0129], ["C", 0.9977, 0.8378, 0.0138], ["C", 0.999, 0.3309, 0.0164], ["Si", 0.1663, 0.6662, 0.0559], ["Si", 0.333, 0.9992, 0.0556], ["Si", 0.1676, 0.1656, 0.0563], ["Si", 0.333, 0.5025, 0.0563], ["Si", 0.4995, 0.8328, 0.056], ["Si", 0.499, 0.3329, 0.0563], ["Si", 0.6663, 0.6657, 0.0561], ["Si", 0.834, 0.9993, 0.0566], ["Si", 0.6656, 0.1675, 0.0572], ["Si", 0.8348, 0.5003, 0.0561], ["Si", 0.9996, 0.8349, 0.0559], ["Si", 0.9997, 0.3334, 0.0577], ["C", 0.1667, 0.5, 0.0706], ["C", 0.3333, 0.8333, 0.0706], ["C", 0.1667, 1.0, 0.0706], ["C", 0.3333, 0.3333, 0.0706], ["C", 0.5, 0.6667, 0.0706], ["C", 0.5, 0.1667, 0.0706], ["C", 0.6667, 0.5, 0.0706], ["C", 0.8333, 0.8333, 0.0706], ["C", 0.6667, 1.0, 0.0706], ["C", 0.8333, 0.3333, 0.0706], ["C", 0.0, 0.6667, 0.0706], ["C", 0.0, 0.1667, 0.0706], ["Si", 0.1667, 0.5, 0.1131], ["Si", 0.3333, 0.8333, 0.1131], ["Si", 0.1667, 1.0, 0.1131], ["Si", 0.3333, 0.3333, 0.1131], ["Si", 0.5, 0.6667, 0.1131], ["Si", 0.5, 0.1667, 0.1131], ["Si", 0.6667, 0.5, 0.1131], ["Si", 0.8333, 0.8333, 0.1131], ["Si", 0.6667, 1.0, 0.1131], ["Si", 0.8333, 0.3333, 0.1131], ["Si", 0.0, 0.6667, 0.1131], ["Si", 0.0, 0.1667, 0.1131], ["C", 0.1667, 0.6667, 0.1273], ["C", 0.3333, 0.0, 0.1273], ["C", 0.1667, 0.1667, 0.1273], ["C", 0.3333, 0.5, 0.1273], ["C", 0.5, 0.8333, 0.1273], ["C", 0.5, 0.3333, 0.1273], ["C", 0.6667, 0.6667, 0.1273], ["C", 0.8333, 0.0, 0.1273], ["C", 0.6667, 0.1667, 0.1273], ["C", 0.8333, 0.5, 0.1273], ["C", 0.0, 0.8333, 0.1273], ["C", 0.0, 0.3333, 0.1273], ["Si", 0.1667, 0.6667, 0.1696], ["Si", 0.3333, 0.0, 0.1696], ["Si", 0.1667, 0.1667, 0.1696], ["Si", 0.3333, 0.5, 0.1696], ["Si", 0.5, 0.8333, 0.1696], ["Si", 0.5, 0.3333, 0.1696], ["Si", 0.6667, 0.6667, 0.1696], ["Si", 0.8333, 0.0, 0.1696], ["Si", 0.6667, 0.1667, 0.1696], ["Si", 0.8333, 0.5, 0.1696], ["Si", 0.0, 0.8333, 0.1696], ["Si", 0.0, 0.3333, 0.1696], ["C", 1.0, 0.5, 0.1836], ["C", 0.1667, 0.8333, 0.1836], ["C", 0.0, 0.0, 0.1836], ["C", 0.1667, 0.3333, 0.1836], ["C", 0.3333, 0.6667, 0.1836], ["C", 0.3333, 0.1667, 0.1836], ["C", 0.5, 0.5, 0.1836], ["C", 0.6667, 0.8333, 0.1836], ["C", 0.5, 1.0, 0.1836], ["C", 0.6667, 0.3333, 0.1836], ["C", 0.8333, 0.6667, 0.1836], ["C", 0.8333, 0.1667, 0.1836], ["Si", 1.0, 0.5, 0.2262], ["Si", 0.1667, 0.8333, 0.2262], ["Si", 0.0, 0.0, 0.2262], ["Si", 0.1667, 0.3333, 0.2262], ["Si", 0.3333, 0.6667, 0.2262], ["Si", 0.3333, 0.1667, 0.2262], ["Si", 0.5, 0.5, 0.2262], ["Si", 0.6667, 0.8333, 0.2262], ["Si", 0.5, 1.0, 0.2262], ["Si", 0.6667, 0.3333, 0.2262], ["Si", 0.8333, 0.6667, 0.2262], ["Si", 0.8333, 0.1667, 0.2262], ["C", 0.1667, 0.6667, 0.2403], ["C", 0.3333, 0.0, 0.2403], ["C", 0.1667, 0.1667, 0.2403], ["C", 0.3333, 0.5, 0.2403], ["C", 0.5, 0.8333, 0.2403], ["C", 0.5, 0.3333, 0.2403], ["C", 0.6667, 0.6667, 0.2403], ["C", 0.8333, 0.0, 0.2403], ["C", 0.6667, 0.1667, 0.2403], ["C", 0.8333, 0.5, 0.2403], ["C", 0.0, 0.8333, 0.2403], ["C", 0.0, 0.3333, 0.2403], ["H", 0.1667, 0.6667, 0.2644], ["H", 0.3333, 0.0, 0.2644], ["H", 0.1667, 0.1667, 0.2644], ["H", 0.3333, 0.5, 0.2644], ["H", 0.5, 0.8333, 0.2644], ["H", 0.5, 0.3333, 0.2644], ["H", 0.6667, 0.6667, 0.2644], ["H", 0.8333, 0.0, 0.2644], ["H", 0.6667, 0.1667, 0.2644], ["H", 0.8333, 0.5, 0.2644], ["H", 0.0, 0.8333, 0.2644], ["H", 0.0, 0.3333, 0.2644], ["O", 0.0206, 0.99, 0.8621], ["P", 0.301, 0.7543, 0.9257], ["O", 0.2022, 0.4714, 0.9241], ["O", 0.9445, 0.2894, 0.7613], ["O", 0.0964, 0.2966, 0.8634], ["Zr", 0.9806, 0.731, 0.9288], ["O", 0.2706, 0.8324, 0.7792], ["O", 0.9732, 0.2436, 0.9246], ["Zr", 0.3531, 0.1066, 0.9173], ["O", 0.6015, 0.6473, 0.9219], ["O", 0.4103, 0.3612, 0.8292], ["O", 0.0149, 0.4727, 0.6496], ["Zr", 0.1243, 0.7415, 0.6949], ["O", 0.3515, 0.6806, 0.6518], ["P", 0.4818, 0.508, 0.8437], ["O", 0.0338, 0.4678, 0.8342], ["O", 0.7842, 0.1358, 0.887], ["P", 0.7316, 0.1337, 0.8559], ["P", 0.6941, 0.8024, 0.93], ["O", 0.3119, 0.7809, 0.7044], ["O", 0.1156, 0.846, 0.8316], ["O", 0.3959, 0.3796, 0.7034], ["O", 0.4197, 0.5167, 0.8741], ["P", 0.158, 0.0657, 0.6748], ["O", 0.2055, 0.343, 0.7568], ["O", 0.9557, 0.6325, 0.7904], ["Zr", 0.4838, 0.7676, 0.8619], ["O", 0.8516, 0.8594, 0.9208], ["O", 0.5165, 0.6524, 0.6988], ["O", 0.6902, 0.775, 0.8685], ["O", 0.0152, 0.4598, 0.9617], ["Zr", 0.5061, 0.8412, 0.6821], ["O", 0.3375, 0.0628, 0.7497], ["P", 0.666, 0.3707, 0.9295], ["O", 0.3495, 0.1542, 0.962], ["O", 0.6775, 0.2403, 0.8514], ["Zr", 0.4924, 0.222, 0.8351], ["O", 0.4898, 0.3511, 0.7555], ["O", 0.0099, 0.9891, 0.8061], ["O", 0.0936, 0.3011, 0.8064], ["Zr", 0.3928, 0.4618, 0.9218], ["O", 0.134, 0.7829, 0.6508], ["P", 0.7729, 0.5211, 0.6726], ["O", 0.1324, 0.9521, 0.9141], ["Zr", 0.7267, 0.1114, 0.7483], ["O", 0.6129, 0.9804, 0.8466], ["O", 0.5329, 0.3751, 0.9177], ["O", 0.6467, 0.351, 0.7972], ["P", 0.0956, 0.3698, 0.7741], ["O", 0.5428, 0.0185, 0.9641], ["O", 0.749, 0.5396, 0.7546], ["O", 0.2477, 0.2367, 0.9142], ["O", 0.8392, 0.6712, 0.9629], ["O", 0.8693, 0.7944, 0.7676], ["O", 0.1408, 0.6804, 0.9171], ["P", 0.905, 0.6673, 0.762], ["O", 0.1401, 0.3294, 0.6506], ["O", 0.5003, 0.9893, 0.6535], ["Zr", 0.0417, 0.0763, 0.9149], ["O", 0.8165, 0.6507, 0.6509], ["O", 0.6172, 0.2144, 0.9177], ["O", 0.662, 0.3506, 0.9641], ["O", 0.6951, 0.377, 0.654], ["O", 0.2959, 0.1422, 0.6538], ["P", 0.3798, 0.9929, 0.775], ["P", 0.0756, 0.3735, 0.9438], ["O", 0.6575, 0.5216, 0.694], ["O", 0.0245, 0.0049, 0.6531], ["O", 0.157, 0.5313, 0.779], ["O", 0.3955, 0.1426, 0.8726], ["O", 0.3815, 0.7062, 0.9036], ["O", 0.6597, 0.8416, 0.6526], ["O", 0.147, 0.3209, 0.9671], ["P", 0.9459, 0.9639, 0.773], ["O", 0.685, 0.8361, 0.9637], ["P", 0.0125, 0.9025, 0.8354], ["O", 0.8267, 0.1723, 0.968], ["P", 0.7675, 0.6934, 0.8614], ["O", 0.8632, 0.1891, 0.8329], ["O", 0.3157, 0.7404, 0.8402], ["P", 0.6373, 0.3716, 0.7641], ["O", 0.4521, 0.482, 0.9643], ["O", 0.0137, 0.0324, 0.9611], ["O", 0.8684, 0.2004, 0.6518], ["O", 0.8256, 0.9982, 0.7704], ["P", 0.008, 0.3354, 0.6655], ["P", 0.5043, 0.5147, 0.688], ["O", 0.4889, 0.4942, 0.6532], ["O", 0.3314, 0.7121, 0.9587], ["Zr", 0.1528, 0.6745, 0.8117], ["O", 0.1544, 0.168, 0.6974], ["O", 0.6443, 0.5347, 0.8508], ["O", 0.8138, 0.4834, 0.9201], ["O", 0.6831, 0.2834, 0.7445], ["O", 0.643, 0.898, 0.9147], ["O", 0.8532, 0.7627, 0.8314], ["O", 0.4919, 0.6328, 0.8258], ["O", 0.8698, 0.6856, 0.8829], ["O", 0.0742, 0.0467, 0.7531], ["O", 0.654, 0.999, 0.7131], ["Zr", 0.7011, 0.094, 0.9334], ["Zr", 0.2809, 0.2237, 0.7376], ["O", 0.3832, 0.0709, 0.8048], ["O", 0.1288, 0.8129, 0.9633], ["O", 0.009, 0.3433, 0.6981], ["O", 0.5331, 0.0139, 0.7705], ["O", 0.3711, 0.918, 0.9205], ["P", 0.0292, 0.3227, 0.8374], ["O", 0.0085, 0.7136, 0.7362], ["O", 0.1606, 0.9487, 0.6936], ["O", 0.8988, 0.5449, 0.6907]]}, "definitions": "The barrier for holes is the channel's valence edge less the insulator's, and that for electrons is the insulator's conduction edge less the channel's. By our own rule, the glass's valence edge passes over one filled level for every 20 anions, which in oxides usually puts it 0.2 to 0.7 eV under the highest, and with nitrogen can put it further. Its conduction edge passes over up to as many empty levels that are spread over fewer than ten atoms.", "run_times": ["r²SCAN and HSE06 on the channel's crystal (8 atoms): 8 s on 16 vCPUs (Intel Xeon).", "melt, quench and vibrations of the glass with PET-MAD, 6 runs (99 atoms): 1,820 to 2,513 s each on 4 vCPUs (AMD EPYC).", "r²SCAN relaxation of the glass in the DFT code, 6 runs (99 atoms): 142 to 941 s each on 16 vCPUs (AMD EPYC, Intel Xeon).", "levels of the glass in the DFT code, once with HSE06 and twice with dielectric-dependent PBE0, 6 runs (99 atoms): 174 to 318 s each on 16 vCPUs (AMD EPYC).", "melt and quench of the insulator on the channel with PET-MAD, 10 runs (279 atoms): 937 to 1,573 s each on 16 vCPUs (AMD EPYC, Intel Xeon).", "r²SCAN relaxation of the stack in the DFT code, 10 runs (375 atoms): 216 to 715 s each on 16 vCPUs (Intel Xeon)."]}